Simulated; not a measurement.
{"material": "amorphous Hf₀.₆Mg₀.₄O₁.₆ on 4H-SiC", "family": "amorphous insulators on GaN and silicon carbide", "design": {"channel": "4H-SiC", "host": "Hf", "guest": "Mg", "share": 0.4, "nitrogen": 0}, "what": "one periodic stack of amorphous Hf₀.₆Mg₀.₄O₁.₆ and 4H-SiC(0001), with two interfaces", "formula": "Hf24Mg16C120H24O76Si120", "method": "Quenched from the melt with the learned potential PET-MAD, and partly relaxed in r²SCAN with the channel's inner planes held. The barriers use this stack's line-up, HSE06 edges for the channel, and dielectric-dependent PBE0 edges for the vibrating glass. The channel is two mirrored halves, whose backs are capped with hydrogen and face each other across a gap.", "check_against_measurements": {"summary": "Barriers for holes were compared with 18 photoemission values from three groups, mostly of simple oxides on GaN. A change of insulator within one group's values was 0.63 eV off, against 1.03 eV for predicting no change, but among the metal oxides alone it was hardly better than predicting no change. Barriers for electrons failed the same check (1.6 eV off, no better than no change), and oxynitrides, the interface's own dipole and the other properties are unchecked.", "properties": {"barrier for holes": {"bar": "missed, with an error in a change of 0.63 eV, where 0.5 was allowed and predicting no change gives 1.03", "least_change_taken_as_resolved": "0.65 eV"}}, "failed": {"barrier for electrons": "an error in a change of 1.63 eV, against a bar of 0.50 and 1.60 for predicting no change"}}, "known_limit": "Against 12 measured cases on GaN and SiC, ten of this method's conduction edges were within about 0.8 eV, as often high as low. MgO's was about 3 eV too low, and that of an oxide of Al and Ti 1.5 eV too high. So a change in the barrier for electrons between insulators was no better than predicting none.", "caveats": ["By our own rule, a cell is partly crystallised if its cations' strongest Bragg peak is over half a perfect crystal's. Glassy ones have 0.15 to 0.4 of it, and some lie between.", "The hybrid's gaps of these glasses can miss those of real films by about 2 eV either way. Silica's is 9.9 eV against a measured 8.9 (Afanas'ev and Stesmans, 2000), and MgO's barriers on GaN are 2.3 eV for holes and 0.1 for electrons, against a measured 1.2 and 2.8 (Supardan and colleagues, 2019)."], "against_photoemission": "This very pair wasn't compared. In the check's HfO₂ on 4H-SiC, the insulator's conduction edge over the channel's valence edge is 0.23 eV above one group's measured value, and the barrier for holes is 0.57 eV above one group's measured value. This design may miss by another amount.", "quench_ps": 13.8, "partly_crystallised": false, "strongest_bragg_peak_of_the_cations": 0.308, "barriers_ev": {"electrons": 0.854, "holes": 2.248}, "r2scan_gap_at_one_k_point_ev": 2.644, "largest_force_left_ev_angstrom": 0.051, "structure_from_learned_potential": {"lattice_angstrom": [[9.228, 5.328, 0.0], [-9.228, 5.328, 0.0], [0.0, 0.0, 44.17]], "sites_fractional": [["Si", 0.9944, 0.4988, 0.6212], ["Si", 0.1578, 0.831, 0.621], ["Si", 0.9982, 0.0018, 0.6211], ["Si", 0.1625, 0.3357, 0.6212], ["Si", 0.3248, 0.6662, 0.6214], ["Si", 0.3284, 0.1716, 0.6204], ["Si", 0.4946, 0.5004, 0.6199], ["Si", 0.6692, 0.838, 0.6196], ["Si", 0.4971, 0.0002, 0.6206], ["Si", 0.6627, 0.332, 0.6213], ["Si", 0.828, 0.665, 0.6196], ["Si", 0.8281, 0.1657, 0.6221], ["C", 0.1598, 0.6664, 0.6064], ["C", 0.3276, 0.0002, 0.6079], ["C", 0.1628, 0.1693, 0.6064], ["C", 0.3288, 0.5017, 0.6065], ["C", 0.4961, 0.8324, 0.6071], ["C", 0.4974, 0.3346, 0.6063], ["C", 0.6629, 0.6665, 0.6061], ["C", 0.8343, 0.0043, 0.606], ["C", 0.6629, 0.1658, 0.6063], ["C", 0.8297, 0.499, 0.6065], ["C", 0.9952, 0.8333, 0.6064], ["C", 0.9954, 0.3335, 0.6074], ["Si", 0.1652, 0.6665, 0.5636], ["Si", 0.3323, 1.0, 0.564], ["Si", 0.1659, 0.1673, 0.5636], ["Si", 0.3325, 0.5004, 0.5636], ["Si", 0.4992, 0.833, 0.5638], ["Si", 0.4997, 0.3334, 0.5635], ["Si", 0.6659, 0.6665, 0.5633], ["Si", 0.8339, 0.0013, 0.5635], ["Si", 0.6661, 0.1663, 0.5637], ["Si", 0.8328, 0.4995, 0.5636], ["Si", 0.9993, 0.8334, 0.5635], ["Si", 0.999, 0.3332, 0.564], ["C", 0.1667, 0.5, 0.5493], ["C", 0.3333, 0.8333, 0.5493], ["C", 0.1667, 1.0, 0.5493], ["C", 0.3333, 0.3333, 0.5493], ["C", 0.5, 0.6667, 0.5493], ["C", 0.5, 0.1667, 0.5493], ["C", 0.6667, 0.5, 0.5493], ["C", 0.8333, 0.8333, 0.5493], ["C", 0.6667, 1.0, 0.5493], ["C", 0.8333, 0.3333, 0.5493], ["C", 0.0, 0.6667, 0.5493], ["C", 0.0, 0.1667, 0.5493], ["Si", 0.1667, 0.5, 0.5064], ["Si", 0.3333, 0.8333, 0.5064], ["Si", 0.1667, 1.0, 0.5064], ["Si", 0.3333, 0.3333, 0.5064], ["Si", 0.5, 0.6667, 0.5064], ["Si", 0.5, 0.1667, 0.5064], ["Si", 0.6667, 0.5, 0.5064], ["Si", 0.8333, 0.8333, 0.5064], ["Si", 0.6667, 1.0, 0.5064], ["Si", 0.8333, 0.3333, 0.5064], ["Si", 0.0, 0.6667, 0.5064], ["Si", 0.0, 0.1667, 0.5064], ["C", 0.1667, 0.6667, 0.4921], ["C", 0.3333, 0.0, 0.4921], ["C", 0.1667, 0.1667, 0.4921], ["C", 0.3333, 0.5, 0.4921], ["C", 0.5, 0.8333, 0.4921], ["C", 0.5, 0.3333, 0.4921], ["C", 0.6667, 0.6667, 0.4921], ["C", 0.8333, 0.0, 0.4921], ["C", 0.6667, 0.1667, 0.4921], ["C", 0.8333, 0.5, 0.4921], ["C", 0.0, 0.8333, 0.4921], ["C", 0.0, 0.3333, 0.4921], ["Si", 0.1667, 0.6667, 0.4494], ["Si", 0.3333, 0.0, 0.4494], ["Si", 0.1667, 0.1667, 0.4494], ["Si", 0.3333, 0.5, 0.4494], ["Si", 0.5, 0.8333, 0.4494], ["Si", 0.5, 0.3333, 0.4494], ["Si", 0.6667, 0.6667, 0.4494], ["Si", 0.8333, 0.0, 0.4494], ["Si", 0.6667, 0.1667, 0.4494], ["Si", 0.8333, 0.5, 0.4494], ["Si", 0.0, 0.8333, 0.4494], ["Si", 0.0, 0.3333, 0.4494], ["C", 1.0, 0.5, 0.4353], ["C", 0.1667, 0.8333, 0.4353], ["C", 0.0, 0.0, 0.4353], ["C", 0.1667, 0.3333, 0.4353], ["C", 0.3333, 0.6667, 0.4353], ["C", 0.3333, 0.1667, 0.4353], ["C", 0.5, 0.5, 0.4353], ["C", 0.6667, 0.8333, 0.4353], ["C", 0.5, 1.0, 0.4353], ["C", 0.6667, 0.3333, 0.4353], ["C", 0.8333, 0.6667, 0.4353], ["C", 0.8333, 0.1667, 0.4353], ["Si", 1.0, 0.5, 0.3924], ["Si", 0.1667, 0.8333, 0.3924], ["Si", 0.0, 0.0, 0.3924], ["Si", 0.1667, 0.3333, 0.3924], ["Si", 0.3333, 0.6667, 0.3924], ["Si", 0.3333, 0.1667, 0.3924], ["Si", 0.5, 0.5, 0.3924], ["Si", 0.6667, 0.8333, 0.3924], ["Si", 0.5, 1.0, 0.3924], ["Si", 0.6667, 0.3333, 0.3924], ["Si", 0.8333, 0.6667, 0.3924], ["Si", 0.8333, 0.1667, 0.3924], ["C", 0.1667, 0.6667, 0.3781], ["C", 0.3333, 0.0, 0.3781], ["C", 0.1667, 0.1667, 0.3781], ["C", 0.3333, 0.5, 0.3781], ["C", 0.5, 0.8333, 0.3781], ["C", 0.5, 0.3333, 0.3781], ["C", 0.6667, 0.6667, 0.3781], ["C", 0.8333, 0.0, 0.3781], ["C", 0.6667, 0.1667, 0.3781], ["C", 0.8333, 0.5, 0.3781], ["C", 0.0, 0.8333, 0.3781], ["C", 0.0, 0.3333, 0.3781], ["H", 0.1667, 0.6667, 0.3539], ["H", 0.3333, 0.0, 0.3539], ["H", 0.1667, 0.1667, 0.3539], ["H", 0.3333, 0.5, 0.3539], ["H", 0.5, 0.8333, 0.3539], ["H", 0.5, 0.3333, 0.3539], ["H", 0.6667, 0.6667, 0.3539], ["H", 0.8333, 0.0, 0.3539], ["H", 0.6667, 0.1667, 0.3539], ["H", 0.8333, 0.5, 0.3539], ["H", 0.0, 0.8333, 0.3539], ["H", 0.0, 0.3333, 0.3539], ["Si", 0.0074, 0.5023, 0.9994], ["Si", 0.1737, 0.8395, 0.9996], ["Si", 0.0057, 0.0045, 0.9997], ["Si", 0.1761, 0.3377, 0.0018], ["Si", 0.3388, 0.6671, 0.9999], ["Si", 0.3412, 0.1721, 0.0004], ["Si", 0.509, 0.506, 0.9999], ["Si", 0.6731, 0.8372, 0.0005], ["Si", 0.5093, 0.0074, 0.9992], ["Si", 0.673, 0.3378, 0.0003], ["Si", 0.8423, 0.6736, 0.0005], ["Si", 0.8382, 0.1694, 0.0], ["C", 0.1726, 0.6705, 0.0132], ["C", 0.3403, 0.0038, 0.0141], ["C", 0.1715, 0.1685, 0.0144], ["C", 0.342, 0.5042, 0.0149], ["C", 0.5049, 0.8364, 0.0132], ["C", 0.507, 0.3392, 0.0142], ["C", 0.6737, 0.6713, 0.0144], ["C", 0.8387, 0.0028, 0.0141], ["C", 0.6735, 0.1719, 0.0144], ["C", 0.8408, 0.5045, 0.0136], ["C", 0.0071, 0.8392, 0.014], ["C", 0.0058, 0.3357, 0.0141], ["Si", 0.1676, 0.6674, 0.0566], ["Si", 0.3345, 0.0005, 0.0568], ["Si", 0.1671, 0.1665, 0.0571], ["Si", 0.3351, 0.5008, 0.0574], ["Si", 0.5006, 0.8338, 0.0567], ["Si", 0.5011, 0.3344, 0.057], ["Si", 0.6676, 0.6673, 0.0572], ["Si", 0.8342, 0.0004, 0.057], ["Si", 0.6676, 0.1676, 0.057], ["Si", 0.8347, 0.5006, 0.0568], ["Si", 0.0013, 0.8346, 0.057], ["Si", 0.0005, 0.3336, 0.057], ["C", 0.1667, 0.5, 0.0711], ["C", 0.3333, 0.8333, 0.0711], ["C", 0.1667, 1.0, 0.0711], ["C", 0.3333, 0.3333, 0.0711], ["C", 0.5, 0.6667, 0.0711], ["C", 0.5, 0.1667, 0.0711], ["C", 0.6667, 0.5, 0.0711], ["C", 0.8333, 0.8333, 0.0711], ["C", 0.6667, 1.0, 0.0711], ["C", 0.8333, 0.3333, 0.0711], ["C", 0.0, 0.6667, 0.0711], ["C", 0.0, 0.1667, 0.0711], ["Si", 0.1667, 0.5, 0.114], ["Si", 0.3333, 0.8333, 0.114], ["Si", 0.1667, 1.0, 0.114], ["Si", 0.3333, 0.3333, 0.114], ["Si", 0.5, 0.6667, 0.114], ["Si", 0.5, 0.1667, 0.114], ["Si", 0.6667, 0.5, 0.114], ["Si", 0.8333, 0.8333, 0.114], ["Si", 0.6667, 1.0, 0.114], ["Si", 0.8333, 0.3333, 0.114], ["Si", 0.0, 0.6667, 0.114], ["Si", 0.0, 0.1667, 0.114], ["C", 0.1667, 0.6667, 0.1283], ["C", 0.3333, 0.0, 0.1283], ["C", 0.1667, 0.1667, 0.1283], ["C", 0.3333, 0.5, 0.1283], ["C", 0.5, 0.8333, 0.1283], ["C", 0.5, 0.3333, 0.1283], ["C", 0.6667, 0.6667, 0.1283], ["C", 0.8333, 0.0, 0.1283], ["C", 0.6667, 0.1667, 0.1283], ["C", 0.8333, 0.5, 0.1283], ["C", 0.0, 0.8333, 0.1283], ["C", 0.0, 0.3333, 0.1283], ["Si", 0.1667, 0.6667, 0.171], ["Si", 0.3333, 0.0, 0.171], ["Si", 0.1667, 0.1667, 0.171], ["Si", 0.3333, 0.5, 0.171], ["Si", 0.5, 0.8333, 0.171], ["Si", 0.5, 0.3333, 0.171], ["Si", 0.6667, 0.6667, 0.171], ["Si", 0.8333, 0.0, 0.171], ["Si", 0.6667, 0.1667, 0.171], ["Si", 0.8333, 0.5, 0.171], ["Si", 0.0, 0.8333, 0.171], ["Si", 0.0, 0.3333, 0.171], ["C", 1.0, 0.5, 0.1851], ["C", 0.1667, 0.8333, 0.1851], ["C", 0.0, 0.0, 0.1851], ["C", 0.1667, 0.3333, 0.1851], ["C", 0.3333, 0.6667, 0.1851], ["C", 0.3333, 0.1667, 0.1851], ["C", 0.5, 0.5, 0.1851], ["C", 0.6667, 0.8333, 0.1851], ["C", 0.5, 1.0, 0.1851], ["C", 0.6667, 0.3333, 0.1851], ["C", 0.8333, 0.6667, 0.1851], ["C", 0.8333, 0.1667, 0.1851], ["Si", 1.0, 0.5, 0.228], ["Si", 0.1667, 0.8333, 0.228], ["Si", 0.0, 0.0, 0.228], ["Si", 0.1667, 0.3333, 0.228], ["Si", 0.3333, 0.6667, 0.228], ["Si", 0.3333, 0.1667, 0.228], ["Si", 0.5, 0.5, 0.228], ["Si", 0.6667, 0.8333, 0.228], ["Si", 0.5, 1.0, 0.228], ["Si", 0.6667, 0.3333, 0.228], ["Si", 0.8333, 0.6667, 0.228], ["Si", 0.8333, 0.1667, 0.228], ["C", 0.1667, 0.6667, 0.2423], ["C", 0.3333, 0.0, 0.2423], ["C", 0.1667, 0.1667, 0.2423], ["C", 0.3333, 0.5, 0.2423], ["C", 0.5, 0.8333, 0.2423], ["C", 0.5, 0.3333, 0.2423], ["C", 0.6667, 0.6667, 0.2423], ["C", 0.8333, 0.0, 0.2423], ["C", 0.6667, 0.1667, 0.2423], ["C", 0.8333, 0.5, 0.2423], ["C", 0.0, 0.8333, 0.2423], ["C", 0.0, 0.3333, 0.2423], ["H", 0.1667, 0.6667, 0.2665], ["H", 0.3333, 0.0, 0.2665], ["H", 0.1667, 0.1667, 0.2665], ["H", 0.3333, 0.5, 0.2665], ["H", 0.5, 0.8333, 0.2665], ["H", 0.5, 0.3333, 0.2665], ["H", 0.6667, 0.6667, 0.2665], ["H", 0.8333, 0.0, 0.2665], ["H", 0.6667, 0.1667, 0.2665], ["H", 0.8333, 0.5, 0.2665], ["H", 0.0, 0.8333, 0.2665], ["H", 0.0, 0.3333, 0.2665], ["O", 0.642, 0.8213, 0.8413], ["Hf", 0.7107, 0.5169, 0.9343], ["Mg", 0.187, 0.1822, 0.94], ["O", 0.4653, 0.3222, 0.7117], ["Mg", 0.3603, 0.0226, 0.9417], ["O", 0.022, 0.4976, 0.9623], ["O", 0.53, 0.5262, 0.9621], ["Hf", 0.8772, 0.5132, 0.8754], ["O", 0.6928, 0.8484, 0.6557], ["O", 0.8093, 0.4562, 0.8109], ["O", 0.3126, 0.6222, 0.8315], ["O", 0.507, 0.2126, 0.7644], ["Hf", 0.7749, 0.7408, 0.7517], ["O", 0.1751, 0.8522, 0.9623], ["Mg", 0.1656, 0.5086, 0.7994], ["O", 0.9894, 0.335, 0.7191], ["O", 0.8827, 0.7885, 0.7938], ["Hf", 0.2515, 0.2383, 0.8277], ["O", 0.8849, 0.3531, 0.8526], ["O", 0.9862, 0.4948, 0.6596], ["O", 0.6056, 0.752, 0.7723], ["O", 0.33, 0.6075, 0.9061], ["Hf", 0.4593, 0.6872, 0.733], ["Mg", 0.3192, 0.0127, 0.882], ["O", 0.0717, 0.2554, 0.9163], ["O", 0.618, 0.6033, 0.9076], ["Mg", 0.6779, 0.9877, 0.6827], ["Hf", 0.484, 0.7668, 0.8083], ["O", 0.662, 0.3243, 0.6579], ["O", 0.4396, 0.9174, 0.7905], ["O", 0.6311, 0.6663, 0.7184], ["Hf", 0.8093, 0.2503, 0.8114], ["O", 0.1749, 0.1764, 0.7134], ["O", 0.4593, 0.3998, 0.819], ["O", 0.833, 0.6529, 0.8525], ["O", 0.5033, 0.8007, 0.6956], ["Mg", 0.3947, 0.0197, 0.8213], ["O", 0.6243, 0.1835, 0.712], ["O", 0.6284, 0.8593, 0.9056], ["O", 0.1674, 0.8627, 0.8044], ["O", 0.1421, 0.8181, 0.6593], ["Hf", 0.1503, 0.4675, 0.9346], ["O", 0.0027, 0.0092, 0.9613], ["O", 0.7394, 0.0361, 0.7274], ["O", 0.0694, 0.6334, 0.8464], ["O", 0.4911, 0.503, 0.6575], ["O", 0.9065, 0.6387, 0.912], ["Hf", 0.599, 0.0778, 0.7518], ["Hf", 0.3298, 0.3536, 0.6873], ["O", 0.9458, 0.7991, 0.7133], ["Hf", 0.2405, 0.8017, 0.7646], ["O", 0.414, 0.8875, 0.8544], ["Hf", 0.1152, 0.9896, 0.694], ["Hf", 0.9199, 0.1727, 0.7501], ["O", 0.1704, 0.3493, 0.6585], ["O", 0.6944, 0.5285, 0.7638], ["O", 0.0563, 0.6105, 0.7777], ["Mg", 0.8095, 0.3072, 0.6856], ["Mg", 0.6452, 0.3715, 0.731], ["O", 0.5198, 0.0239, 0.9627], ["Hf", 0.963, 0.6486, 0.6874], ["Hf", 0.3358, 0.8361, 0.6879], ["O", 0.1933, 0.346, 0.9649], ["Hf", 0.8292, 0.0045, 0.933], ["O", 0.9352, 0.987, 0.7551], ["Hf", 0.2438, 0.6817, 0.8714], ["Hf", 0.5984, 0.3682, 0.7972], ["O", 0.3279, 0.1892, 0.6575], ["Hf", 0.0464, 0.8427, 0.9258], ["Mg", 0.3291, 0.1751, 0.7425], ["O", 0.7152, 0.3779, 0.9037], ["O", 0.7479, 0.0572, 0.7876], ["Mg", 0.4887, 0.1769, 0.6808], ["O", 0.8172, 0.1613, 0.659], ["O", 0.0531, 0.4812, 0.8951], ["O", 0.2409, 0.1948, 0.7821], ["O", 0.8301, 0.1574, 0.963], ["O", 0.0132, 0.0015, 0.6578], ["O", 0.3426, 0.1767, 0.9639], ["Hf", 0.5115, 0.6785, 0.9325], ["O", 0.1575, 0.3254, 0.8521], ["O", 0.3105, 0.0083, 0.6984], ["Mg", 0.9518, 0.4632, 0.7461], ["O", 0.1917, 0.8052, 0.8979], ["O", 0.3127, 0.1115, 0.8463], ["O", 0.0122, 0.3143, 0.7887], ["O", 0.5988, 0.1923, 0.8201], ["O", 0.676, 0.3461, 0.9629], ["O", 0.8997, 0.8977, 0.9063], ["Mg", 0.6556, 0.675, 0.6753], ["Mg", 0.7389, 0.7489, 0.8751], ["O", 0.0357, 0.0544, 0.8226], ["O", 0.5085, 0.0647, 0.9022], ["O", 0.6751, 0.8396, 0.9621], ["O", 0.3142, 0.504, 0.7126], ["O", 0.4134, 0.8793, 0.7352], ["O", 0.7903, 0.1341, 0.9047], ["O", 0.782, 0.2809, 0.7631], ["O", 0.1928, 0.952, 0.7494], ["O", 0.2946, 0.6636, 0.6579], ["O", 0.849, 0.6824, 0.9634], ["Hf", 0.9586, 0.669, 0.8137], ["O", 0.3391, 0.6466, 0.9624], ["Mg", 0.6728, 0.197, 0.9324], ["Mg", 0.8234, 0.966, 0.818], ["Hf", 0.9814, 0.2632, 0.8755], ["O", 0.1492, 0.676, 0.712], ["O", 0.494, 0.9974, 0.6582], ["O", 0.8377, 0.4844, 0.713], ["Mg", 0.1427, 0.4851, 0.6873], ["Hf", 0.618, 0.9938, 0.8752], ["O", 0.8221, 0.6592, 0.6573], ["Hf", 0.0815, 0.9859, 0.7839], ["O", 0.324, 0.6473, 0.7718], ["O", 0.8077, 0.1013, 0.8477], ["O", 0.2123, 0.0426, 0.9148]]}, "structure_after_r2scan": {"lattice_angstrom": [[9.228, 5.328, 0.0], [-9.228, 5.328, 0.0], [0.0, 0.0, 44.17]], "sites_fractional": [["Si", 0.9934, 0.4947, 0.6206], ["Si", 0.1569, 0.8277, 0.6207], ["Si", 0.9964, 0.9982, 0.6206], ["Si", 0.1615, 0.3318, 0.6209], ["Si", 0.3239, 0.6629, 0.621], ["Si", 0.3268, 0.167, 0.6199], ["Si", 0.493, 0.4959, 0.6198], ["Si", 0.6677, 0.834, 0.6195], ["Si", 0.4956, 0.9962, 0.6203], ["Si", 0.6614, 0.3282, 0.6211], ["Si", 0.8274, 0.6613, 0.6193], ["Si", 0.8266, 0.1615, 0.6216], ["C", 0.159, 0.6634, 0.6062], ["C", 0.3267, 0.9968, 0.6076], ["C", 0.1616, 0.1658, 0.6061], ["C", 0.3279, 0.4985, 0.6064], ["C", 0.4953, 0.8293, 0.6069], ["C", 0.4961, 0.331, 0.6062], ["C", 0.6617, 0.6629, 0.6061], ["C", 0.8325, 0.0004, 0.6058], ["C", 0.6615, 0.1625, 0.6061], ["C", 0.8286, 0.4955, 0.6063], ["C", 0.9941, 0.8301, 0.6062], ["C", 0.9945, 0.3298, 0.6071], ["Si", 0.165, 0.666, 0.5635], ["Si", 0.332, 0.9993, 0.5639], ["Si", 0.1656, 0.1668, 0.5635], ["Si", 0.3324, 0.4999, 0.5636], ["Si", 0.4991, 0.8325, 0.5638], ["Si", 0.4995, 0.3329, 0.5635], ["Si", 0.6657, 0.6658, 0.5634], ["Si", 0.8336, 0.0007, 0.5635], ["Si", 0.6658, 0.1657, 0.5637], ["Si", 0.8326, 0.4989, 0.5636], ["Si", 0.9991, 0.8327, 0.5635], ["Si", 0.9989, 0.3325, 0.5639], ["C", 0.1667, 0.5, 0.5493], ["C", 0.3333, 0.8333, 0.5493], ["C", 0.1667, 1.0, 0.5493], ["C", 0.3333, 0.3333, 0.5493], ["C", 0.5, 0.6667, 0.5493], ["C", 0.5, 0.1667, 0.5493], ["C", 0.6667, 0.5, 0.5493], ["C", 0.8333, 0.8333, 0.5493], ["C", 0.6667, 1.0, 0.5493], ["C", 0.8333, 0.3333, 0.5493], ["C", 0.0, 0.6667, 0.5493], ["C", 0.0, 0.1667, 0.5493], ["Si", 0.1667, 0.5, 0.5064], ["Si", 0.3333, 0.8333, 0.5064], ["Si", 0.1667, 1.0, 0.5064], ["Si", 0.3333, 0.3333, 0.5064], ["Si", 0.5, 0.6667, 0.5064], ["Si", 0.5, 0.1667, 0.5064], ["Si", 0.6667, 0.5, 0.5064], ["Si", 0.8333, 0.8333, 0.5064], ["Si", 0.6667, 1.0, 0.5064], ["Si", 0.8333, 0.3333, 0.5064], ["Si", 0.0, 0.6667, 0.5064], ["Si", 0.0, 0.1667, 0.5064], ["C", 0.1667, 0.6667, 0.4921], ["C", 0.3333, 0.0, 0.4921], ["C", 0.1667, 0.1667, 0.4921], ["C", 0.3333, 0.5, 0.4921], ["C", 0.5, 0.8333, 0.4921], ["C", 0.5, 0.3333, 0.4921], ["C", 0.6667, 0.6667, 0.4921], ["C", 0.8333, 0.0, 0.4921], ["C", 0.6667, 0.1667, 0.4921], ["C", 0.8333, 0.5, 0.4921], ["C", 0.0, 0.8333, 0.4921], ["C", 0.0, 0.3333, 0.4921], ["Si", 0.1667, 0.6667, 0.4494], ["Si", 0.3333, 0.0, 0.4494], ["Si", 0.1667, 0.1667, 0.4494], ["Si", 0.3333, 0.5, 0.4494], ["Si", 0.5, 0.8333, 0.4494], ["Si", 0.5, 0.3333, 0.4494], ["Si", 0.6667, 0.6667, 0.4494], ["Si", 0.8333, 0.0, 0.4494], ["Si", 0.6667, 0.1667, 0.4494], ["Si", 0.8333, 0.5, 0.4494], ["Si", 0.0, 0.8333, 0.4494], ["Si", 0.0, 0.3333, 0.4494], ["C", 1.0, 0.5, 0.4353], ["C", 0.1667, 0.8333, 0.4353], ["C", 0.0, 0.0, 0.4353], ["C", 0.1667, 0.3333, 0.4353], ["C", 0.3333, 0.6667, 0.4353], ["C", 0.3333, 0.1667, 0.4353], ["C", 0.5, 0.5, 0.4353], ["C", 0.6667, 0.8333, 0.4353], ["C", 0.5, 1.0, 0.4353], ["C", 0.6667, 0.3333, 0.4353], ["C", 0.8333, 0.6667, 0.4353], ["C", 0.8333, 0.1667, 0.4353], ["Si", 1.0, 0.5, 0.3924], ["Si", 0.1667, 0.8333, 0.3924], ["Si", 0.0, 0.0, 0.3924], ["Si", 0.1667, 0.3333, 0.3924], ["Si", 0.3333, 0.6667, 0.3924], ["Si", 0.3333, 0.1667, 0.3924], ["Si", 0.5, 0.5, 0.3924], ["Si", 0.6667, 0.8333, 0.3924], ["Si", 0.5, 1.0, 0.3924], ["Si", 0.6667, 0.3333, 0.3924], ["Si", 0.8333, 0.6667, 0.3924], ["Si", 0.8333, 0.1667, 0.3924], ["C", 0.1667, 0.6667, 0.3781], ["C", 0.3333, 0.0, 0.3781], ["C", 0.1667, 0.1667, 0.3781], ["C", 0.3333, 0.5, 0.3781], ["C", 0.5, 0.8333, 0.3781], ["C", 0.5, 0.3333, 0.3781], ["C", 0.6667, 0.6667, 0.3781], ["C", 0.8333, 0.0, 0.3781], ["C", 0.6667, 0.1667, 0.3781], ["C", 0.8333, 0.5, 0.3781], ["C", 0.0, 0.8333, 0.3781], ["C", 0.0, 0.3333, 0.3781], ["H", 0.1667, 0.6667, 0.3539], ["H", 0.3333, 0.0, 0.3539], ["H", 0.1667, 0.1667, 0.3539], ["H", 0.3333, 0.5, 0.3539], ["H", 0.5, 0.8333, 0.3539], ["H", 0.5, 0.3333, 0.3539], ["H", 0.6667, 0.6667, 0.3539], ["H", 0.8333, 0.0, 0.3539], ["H", 0.6667, 0.1667, 0.3539], ["H", 0.8333, 0.5, 0.3539], ["H", 0.0, 0.8333, 0.3539], ["H", 0.0, 0.3333, 0.3539], ["Si", 0.0055, 0.4999, 0.9992], ["Si", 0.1715, 0.837, 0.9996], ["Si", 0.0033, 0.002, 0.9998], ["Si", 0.174, 0.3351, 0.0017], ["Si", 0.3366, 0.6649, 0.9996], ["Si", 0.339, 0.17, 0.0002], ["Si", 0.5069, 0.5034, 0.9998], ["Si", 0.6705, 0.8346, 0.0004], ["Si", 0.5069, 0.0054, 0.9993], ["Si", 0.6709, 0.3356, 0.0004], ["Si", 0.8404, 0.6716, 0.0004], ["Si", 0.8358, 0.167, 0.9999], ["C", 0.1708, 0.6685, 0.0131], ["C", 0.3382, 0.002, 0.0141], ["C", 0.1698, 0.1666, 0.0144], ["C", 0.3398, 0.5021, 0.0147], ["C", 0.5029, 0.8345, 0.013], ["C", 0.5048, 0.3368, 0.0142], ["C", 0.6719, 0.6695, 0.0143], ["C", 0.8365, 0.0006, 0.014], ["C", 0.6718, 0.17, 0.0145], ["C", 0.8392, 0.5028, 0.0136], ["C", 0.0052, 0.8371, 0.0141], ["C", 0.0039, 0.3335, 0.014], ["Si", 0.1674, 0.667, 0.0565], ["Si", 0.3341, 0.0002, 0.0567], ["Si", 0.1668, 0.1661, 0.0571], ["Si", 0.3348, 0.5005, 0.0572], ["Si", 0.5001, 0.8334, 0.0565], ["Si", 0.5006, 0.334, 0.0569], ["Si", 0.6673, 0.667, 0.057], ["Si", 0.8338, 0.9999, 0.057], ["Si", 0.6674, 0.1673, 0.057], ["Si", 0.8345, 0.5004, 0.0567], ["Si", 0.0009, 0.8342, 0.0569], ["Si", 0.0001, 0.3331, 0.0569], ["C", 0.1667, 0.5, 0.0711], ["C", 0.3333, 0.8333, 0.0711], ["C", 0.1667, 1.0, 0.0711], ["C", 0.3333, 0.3333, 0.0711], ["C", 0.5, 0.6667, 0.0711], ["C", 0.5, 0.1667, 0.0711], ["C", 0.6667, 0.5, 0.0711], ["C", 0.8333, 0.8333, 0.0711], ["C", 0.6667, 1.0, 0.0711], ["C", 0.8333, 0.3333, 0.0711], ["C", 0.0, 0.6667, 0.0711], ["C", 0.0, 0.1667, 0.0711], ["Si", 0.1667, 0.5, 0.114], ["Si", 0.3333, 0.8333, 0.114], ["Si", 0.1667, 1.0, 0.114], ["Si", 0.3333, 0.3333, 0.114], ["Si", 0.5, 0.6667, 0.114], ["Si", 0.5, 0.1667, 0.114], ["Si", 0.6667, 0.5, 0.114], ["Si", 0.8333, 0.8333, 0.114], ["Si", 0.6667, 1.0, 0.114], ["Si", 0.8333, 0.3333, 0.114], ["Si", 0.0, 0.6667, 0.114], ["Si", 0.0, 0.1667, 0.114], ["C", 0.1667, 0.6667, 0.1283], ["C", 0.3333, 0.0, 0.1283], ["C", 0.1667, 0.1667, 0.1283], ["C", 0.3333, 0.5, 0.1283], ["C", 0.5, 0.8333, 0.1283], ["C", 0.5, 0.3333, 0.1283], ["C", 0.6667, 0.6667, 0.1283], ["C", 0.8333, 0.0, 0.1283], ["C", 0.6667, 0.1667, 0.1283], ["C", 0.8333, 0.5, 0.1283], ["C", 0.0, 0.8333, 0.1283], ["C", 0.0, 0.3333, 0.1283], ["Si", 0.1667, 0.6667, 0.171], ["Si", 0.3333, 0.0, 0.171], ["Si", 0.1667, 0.1667, 0.171], ["Si", 0.3333, 0.5, 0.171], ["Si", 0.5, 0.8333, 0.171], ["Si", 0.5, 0.3333, 0.171], ["Si", 0.6667, 0.6667, 0.171], ["Si", 0.8333, 0.0, 0.171], ["Si", 0.6667, 0.1667, 0.171], ["Si", 0.8333, 0.5, 0.171], ["Si", 0.0, 0.8333, 0.171], ["Si", 0.0, 0.3333, 0.171], ["C", 1.0, 0.5, 0.1851], ["C", 0.1667, 0.8333, 0.1851], ["C", 0.0, 0.0, 0.1851], ["C", 0.1667, 0.3333, 0.1851], ["C", 0.3333, 0.6667, 0.1851], ["C", 0.3333, 0.1667, 0.1851], ["C", 0.5, 0.5, 0.1851], ["C", 0.6667, 0.8333, 0.1851], ["C", 0.5, 1.0, 0.1851], ["C", 0.6667, 0.3333, 0.1851], ["C", 0.8333, 0.6667, 0.1851], ["C", 0.8333, 0.1667, 0.1851], ["Si", 1.0, 0.5, 0.228], ["Si", 0.1667, 0.8333, 0.228], ["Si", 0.0, 0.0, 0.228], ["Si", 0.1667, 0.3333, 0.228], ["Si", 0.3333, 0.6667, 0.228], ["Si", 0.3333, 0.1667, 0.228], ["Si", 0.5, 0.5, 0.228], ["Si", 0.6667, 0.8333, 0.228], ["Si", 0.5, 1.0, 0.228], ["Si", 0.6667, 0.3333, 0.228], ["Si", 0.8333, 0.6667, 0.228], ["Si", 0.8333, 0.1667, 0.228], ["C", 0.1667, 0.6667, 0.2423], ["C", 0.3333, 0.0, 0.2423], ["C", 0.1667, 0.1667, 0.2423], ["C", 0.3333, 0.5, 0.2423], ["C", 0.5, 0.8333, 0.2423], ["C", 0.5, 0.3333, 0.2423], ["C", 0.6667, 0.6667, 0.2423], ["C", 0.8333, 0.0, 0.2423], ["C", 0.6667, 0.1667, 0.2423], ["C", 0.8333, 0.5, 0.2423], ["C", 0.0, 0.8333, 0.2423], ["C", 0.0, 0.3333, 0.2423], ["H", 0.1667, 0.6667, 0.2665], ["H", 0.3333, 0.0, 0.2665], ["H", 0.1667, 0.1667, 0.2665], ["H", 0.3333, 0.5, 0.2665], ["H", 0.5, 0.8333, 0.2665], ["H", 0.5, 0.3333, 0.2665], ["H", 0.6667, 0.6667, 0.2665], ["H", 0.8333, 0.0, 0.2665], ["H", 0.6667, 0.1667, 0.2665], ["H", 0.8333, 0.5, 0.2665], ["H", 0.0, 0.8333, 0.2665], ["H", 0.0, 0.3333, 0.2665], ["O", 0.6433, 0.804, 0.8399], ["Hf", 0.7079, 0.5114, 0.9345], ["Mg", 0.1825, 0.1738, 0.9397], ["O", 0.4625, 0.309, 0.7107], ["Mg", 0.3564, 0.0179, 0.9418], ["O", 0.0193, 0.4928, 0.9621], ["O", 0.5272, 0.521, 0.962], ["Hf", 0.877, 0.502, 0.8765], ["O", 0.6897, 0.8412, 0.6556], ["O", 0.8058, 0.4411, 0.8089], ["O", 0.3138, 0.6121, 0.8314], ["O", 0.5044, 0.1975, 0.7631], ["Hf", 0.7729, 0.7262, 0.7508], ["O", 0.1725, 0.8477, 0.9623], ["Mg", 0.1651, 0.4947, 0.7994], ["O", 0.9877, 0.3232, 0.7186], ["O", 0.884, 0.7658, 0.7919], ["Hf", 0.246, 0.2209, 0.8271], ["O", 0.8709, 0.3361, 0.8533], ["O", 0.985, 0.4885, 0.659], ["O", 0.6059, 0.7394, 0.7714], ["O", 0.3263, 0.5932, 0.9059], ["Hf", 0.4595, 0.6758, 0.7322], ["Mg", 0.312, 0.9978, 0.8819], ["O", 0.0663, 0.2432, 0.9161], ["O", 0.6158, 0.5972, 0.9074], ["Mg", 0.6765, 0.9814, 0.6826], ["Hf", 0.4861, 0.7513, 0.8074], ["O", 0.6598, 0.3181, 0.6576], ["O", 0.4402, 0.9019, 0.7907], ["O", 0.6299, 0.6548, 0.7174], ["Hf", 0.8061, 0.2374, 0.8113], ["O", 0.1703, 0.1631, 0.7129], ["O", 0.4529, 0.3831, 0.8178], ["O", 0.8343, 0.639, 0.8524], ["O", 0.5009, 0.7914, 0.6953], ["Mg", 0.3906, 0.0031, 0.8212], ["O", 0.6235, 0.1682, 0.711], ["O", 0.6208, 0.8524, 0.9056], ["O", 0.1684, 0.8467, 0.8048], ["O", 0.1402, 0.8145, 0.6592], ["Hf", 0.1468, 0.4595, 0.9349], ["O", 0.9992, 0.0041, 0.9614], ["O", 0.7394, 0.0225, 0.7272], ["O", 0.0678, 0.6118, 0.8461], ["O", 0.4885, 0.4949, 0.6573], ["O", 0.9036, 0.6293, 0.9125], ["Hf", 0.5986, 0.0638, 0.7515], ["Hf", 0.327, 0.3429, 0.6869], ["O", 0.9422, 0.7886, 0.7126], ["Hf", 0.2405, 0.7867, 0.7651], ["O", 0.4111, 0.8764, 0.8554], ["Hf", 0.1113, 0.9784, 0.6926], ["Hf", 0.9201, 0.1604, 0.7497], ["O", 0.1697, 0.3426, 0.6581], ["O", 0.686, 0.5113, 0.7626], ["O", 0.0559, 0.5947, 0.7774], ["Mg", 0.8074, 0.2986, 0.6849], ["Mg", 0.6411, 0.3564, 0.7302], ["O", 0.5161, 0.0213, 0.9627], ["Hf", 0.9608, 0.6377, 0.687], ["Hf", 0.3346, 0.8288, 0.6878], ["O", 0.189, 0.339, 0.9647], ["Hf", 0.8265, 0.998, 0.9333], ["O", 0.9317, 0.9724, 0.7556], ["Hf", 0.2439, 0.6701, 0.8712], ["Hf", 0.5927, 0.3523, 0.796], ["O", 0.3241, 0.1792, 0.6571], ["Hf", 0.0411, 0.8332, 0.9262], ["Mg", 0.325, 0.1526, 0.7407], ["O", 0.7108, 0.3701, 0.9043], ["O", 0.7462, 0.0445, 0.7875], ["Mg", 0.487, 0.1682, 0.6803], ["O", 0.8147, 0.1543, 0.6584], ["O", 0.0492, 0.4672, 0.8951], ["O", 0.2385, 0.1751, 0.7817], ["O", 0.8261, 0.1526, 0.9629], ["O", 0.0091, 0.9962, 0.6574], ["O", 0.3387, 0.1719, 0.9636], ["Hf", 0.5088, 0.6719, 0.9325], ["O", 0.1482, 0.3091, 0.8506], ["O", 0.3087, 0.0017, 0.6992], ["Mg", 0.9475, 0.4487, 0.7458], ["O", 0.1837, 0.7904, 0.897], ["O", 0.3098, 0.0973, 0.846], ["O", 0.0094, 0.3004, 0.7888], ["O", 0.594, 0.1766, 0.8186], ["O", 0.6738, 0.3421, 0.9632], ["O", 0.8933, 0.8872, 0.9067], ["Mg", 0.6554, 0.6671, 0.6745], ["Mg", 0.7361, 0.7351, 0.874], ["O", 0.0324, 0.035, 0.8224], ["O", 0.504, 0.0591, 0.9025], ["O", 0.6713, 0.8346, 0.9621], ["O", 0.3129, 0.4944, 0.712], ["O", 0.4113, 0.868, 0.7351], ["O", 0.7864, 0.1271, 0.905], ["O", 0.7803, 0.2658, 0.7623], ["O", 0.1875, 0.9311, 0.7495], ["O", 0.2942, 0.6595, 0.6575], ["O", 0.8476, 0.6795, 0.9632], ["Hf", 0.9582, 0.6509, 0.8137], ["O", 0.3361, 0.6434, 0.9621], ["Mg", 0.6702, 0.1907, 0.9335], ["Mg", 0.822, 0.9561, 0.8181], ["Hf", 0.9771, 0.2523, 0.8755], ["O", 0.1477, 0.6648, 0.7107], ["O", 0.4895, 0.99, 0.6579], ["O", 0.8354, 0.4729, 0.7125], ["Mg", 0.1423, 0.478, 0.687], ["Hf", 0.6139, 0.9902, 0.876], ["O", 0.8222, 0.6525, 0.6569], ["Hf", 0.0785, 0.9673, 0.7835], ["O", 0.3239, 0.6321, 0.7713], ["O", 0.8048, 0.0875, 0.8479], ["O", 0.2064, 0.0316, 0.9145]]}, "definitions": "The barrier for holes is the channel's valence edge less the insulator's, and that for electrons is the insulator's conduction edge less the channel's. By our own rule, the glass's valence edge passes over one filled level for every 20 anions, which in oxides usually puts it 0.2 to 0.7 eV under the highest, and with nitrogen can put it further. Its conduction edge passes over up to as many empty levels that are spread over fewer than ten atoms.", "run_times": ["r²SCAN and HSE06 on the channel's crystal (8 atoms): 8 s on 16 vCPUs (Intel Xeon).", "melt, quench and vibrations of the glass with PET-MAD, 6 runs (104 atoms): 1,534 to 2,556 s each on 4 vCPUs (AMD EPYC).", "r²SCAN relaxation of the glass in the DFT code, 6 runs (104 atoms): 89 to 651 s each on 16 vCPUs (AMD EPYC, Intel Xeon).", "levels of the glass in the DFT code, once with HSE06 and twice with dielectric-dependent PBE0, 6 runs (104 atoms): 507 to 1,567 s each on 16 vCPUs (AMD EPYC, Intel Xeon).", "melt and quench of the insulator on the channel with PET-MAD, 10 runs (284 atoms): 724 to 2,176 s each on 16 vCPUs (AMD EPYC, Intel Xeon).", "r²SCAN relaxation of the stack in the DFT code, 10 runs (380 atoms): 258 to 568 s each on 16 vCPUs (AMD EPYC, Intel Xeon)."]}